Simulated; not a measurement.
{"formula": "Rb4OCl", "space_group": "C2/c", "property": "band gap", "method": {"name": "HSE06, without phonons or spin–orbit coupling", "program": "dft", "known_error": "In our tests HSE06 closed several narrow gaps, of up to 0.3 eV, and an optical one of 0.75 eV. A zero can also be false where the real crystal has a lower symmetry."}, "notes": ["The calculation keeps the crystal's symmetry, so it could miss a gap that needs orbitals or charges to order, or atoms to pair."], "structure": {"cell": {"a": 9.04, "b": 17.229, "c": 7.884, "beta": 122.69}, "sites": [["Rb", "8f", 0.1884, 0.0517, 0.1712], ["Rb", "8f", 0.2207, 0.1691, 0.7708], ["O", "4e", 0, 0.9424, 0.25], ["Cl", "4e", 0, 0.6777, 0.25]], "relaxed_in": "r²SCAN+rVV10", "starting_structure": "a calculated one from the Alexandria database"}, "values": {"band_gap_eV": 0.0}, "ground_state": {"method": "r²SCAN+rVV10", "program": "dft", "energy_above_hull_meV_per_atom": 58, "band_gap_eV": 0.0, "magnetic_order": "none"}, "notes_on_the_results": {"notes": ["The valence and conduction bands overlap, by at least 0.65 eV."]}, "run_times": {"this_property": ["HSE06 single point with band energies (12 atoms, 36 k-points, bands at 7 k-points): 27 s on 32 vCPUs (Intel Xeon)."]}}